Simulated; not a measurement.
{"formula": "Bi2(SO4)3", "space_group": "C2/c", "property": "refractive index and optical absorption", "method": {"name": "r²SCAN by independent particles, moved to HSE06's gap, without excitons, local fields, phonons or spin–orbit coupling", "program": "dft", "known_error": "In our tests on 54 crystals with direct gaps over 1.2 eV, it missed the refractive index measured below the gap by 3% on average, while Abbe numbers were about a quarter too high, and absorption near the edge was often only half the measured."}, "notes": ["If p, d or f levels of Bi form a band edge, spin–orbit coupling mixes them, which can brighten a weak or forbidden transition, though not one that parity forbids, and can shrink the spread between polarisations.", "The onsets share the error of HSE06's gap. In our tests on 56 compounds of Tl, Pb or Bi, HSE06 without spin–orbit coupling missed the measured gap by 0.5 eV on average, and was usually too wide.", "Coordinates of k are in the reciprocal axes of the conventional cell.", "The remaining notes are on the crystal's structure and ground state.", "With spin–orbit coupling a gap in r²SCAN is usually too narrow, so it needn't be nearer the real one than the gap without."], "caution": "Some of these results are doubtful; see the notes after them.", "structure": {"cell": {"a": 17.426, "b": 6.807, "c": 8.354, "beta": 101.53}, "sites": [["Bi", "8f", 0.1498, 0.1051, 0.0527], ["S", "4e", 0, 0.9295, 0.25], ["S", "8f", 0.189, 0.4088, 0.6937], ["O", "8f", 0.0214, 0.1906, 0.8993], ["O", "8f", 0.0693, 0.0559, 0.2439], ["O", "8f", 0.1425, 0.409, 0.166], ["O", "8f", 0.1517, 0.2544, 0.5847], ["O", "8f", 0.1982, 0.3522, 0.8698], ["O", "8f", 0.2285, 0.056, 0.3261]], "relaxed_in": "r²SCAN", "starting_structure": "a calculated one from the Materials Project"}, "values": {"refractive_index_at_long_wavelengths": 1.79, "electronic_permittivity": 3.2, "refractive_index_at_589_nm": 1.82, "refractive_index_at_589_nm_by_polarisation": {"at 37° from c": 1.79, "along b": 1.81, "at 48° from a": 1.85}, "birefringence_at_long_wavelengths": 0.05, "birefringence_at_589_nm": 0.053, "abbe_number": 42, "onset_of_direct_absorption_at_1_per_μm_eV": 6.04, "onset_above_band_gap_eV": 0.03, "onset_of_direct_absorption_at_10_per_μm_eV": 6.28, "direct_absorption_at_589_nm_per_μm": 0, "efficiency_of_an_ideal_solar_cell_0.5_μm_thick_by_direct_absorption_percent": 0.0}, "ground_state": {"method": "r²SCAN", "program": "dft", "energy_above_hull_meV_per_atom": 0, "magnetic_order": "none"}, "notes_on_the_results": {"notes": ["Every transition is moved up by 0.98 eV, which makes the least direct gap 6.04 eV, as in HSE06. The band gap in HSE06 is 6.02 eV, and without phonons nothing is absorbed between the two.", "The transition across r²SCAN's least direct gap, at a point near k = (0, 0.35, 0), is weak: its Kane energy 2|p|²/m is 0.55 eV, as a mean over polarisations. The first transition at that point whose mean Kane energy is 1 eV or more lies 0.44 eV higher.", "Some polarisation reaches 1 per μm at 6.04 eV, and at 6.24 eV all of them do, a spread of 0.20 eV.", "Up to 13 eV, the mean ε₂, smoothed, has a peak of 4.3 at 8.5 eV.", "Spin–orbit coupling, which is left out, narrows the least direct gap by 1.16 eV, and may move the onsets by as much.", "The remaining notes are on the crystal's structure and ground state.", "Learned potentials relaxed some other structures of this formula and put them higher, and DFT didn't calculate them, so one may still be lower.", "Without spin–orbit coupling, a wide gap in r²SCAN of an oxide of Bi is typically within about 10% of the measured edge of absorption."]}, "run_times": {"this_property": ["HSE06 single point with band energies (34 atoms, 15 k-points, bands at 4 k-points): 2.2 min on 16 vCPUs (AMD EPYC).", "r²SCAN single point with independent-particle optics, 2 runs (34 atoms, 48 k-points): 12 s (1 k-point for the optics, 65 empty bands) and 3.3 min (103 empty bands) on 16 vCPUs (AMD EPYC).", "Together these used 92 vCPU-minutes."]}}